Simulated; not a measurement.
{"formula": "C12H16ClN", "space_group": "P2_1", "property": "Bader charges", "method": {"name": "r²SCAN+rVV10, with Bader's analysis of an all-electron density by linearised augmented plane waves (LAPW), on the structure that was relaxed by PAW", "program": "dft", "known_error": "We give no figure for the error by LAPW, which is used since the crystal has a C–C bond under 1.3 Å. How the electrons of a short C–C bond, triple or double, are divided between its two carbons is sensitive to the method and the basis, so those carbons' own charges are less sure than an element's mean."}, "notes": ["Sites are numbered by element in the order of the structure's list, and are given only where an element's atoms differ by 0.05 e or more.", "A Bader charge is not an oxidation state: in a salt it's usually smaller, and in an alloy it also counts how the atoms share the space.", "Our own script averages the atoms' charges, and gives any maximum of the density on a bond between two like atoms of a non-metal or metalloid to those atoms.", "The remaining notes are on the crystal's structure and ground state.", "In a crystal of molecules, the gap in r²SCAN+rVV10 was typically 35 to 45% narrower than by G₀W₀ in our tests."], "values": {"mean_charges_e": {"C": 0.01, "H": 0.1, "N": -1.06, "Cl": -0.76}, "charges_of_unlike_sites_e": {"C1": 0.04, "C2": 0.32, "C3": 0.02, "C4": -0.03, "C5": -0.02, "C6": -0.04, "C7": 0.37, "C8": -0.04, "C9": -0.38, "C10": -0.04, "C11": -0.04, "C12": 0.02, "H1": 0.01, "H2": 0.04, "H3": 0.48, "H4": 0.02, "H5": 0.47, "H6": 0.01, "H7": 0.02, "H8": 0.04, "H9": 0.02, "H10": 0.11, "H11": 0.04, "H12": 0.03, "H13": 0.07, "H14": 0.22, "H15": 0.02, "H16": 0.05}, "mean_basin_volumes_Å3": {"C": 11.4, "H": 6.0, "N": 10.5, "Cl": 34.9}}, "structure": {"cell": {"a": 7.37, "b": 7.159, "c": 11.769, "beta": 107.67}, "sites": [["C", "2a", 0.0208, 0, 0.3186], ["C", "2a", 0.0631, 0.5883, 0.8044], ["C", "2a", 0.1265, 0.7888, 0.8004], ["C", "2a", 0.1101, 0.5396, 0.5083], ["C", "2a", 0.1294, 0.4661, 0.621], ["C", "2a", 0.2467, 0.505, 0.4512], ["C", "2a", 0.2605, 0.1722, 0.1718], ["C", "2a", 0.2891, 0.3566, 0.6757], ["C", "2a", 0.366, 0.1594, 0.0864], ["C", "2a", 0.4054, 0.3962, 0.5064], ["C", "2a", 0.4257, 0.3218, 0.6189], ["C", "2a", 0.4517, 0.1499, 0.0144], ["H", "2a", 0.0106, 0.8775, 0.7488], ["H", "2a", -0.014, 0.6236, 0.4646], ["H", "2a", 0.005, 0.1138, 0.0379], ["H", "2a", 0.0874, 0.8669, 0.3079], ["H", "2a", 0.1072, 0.929, 0.12], ["H", "2a", 0.1319, 0.0901, 0.375], ["H", "2a", 0.184, 0.8471, 0.8898], ["H", "2a", 0.1842, 0.5046, 0.8563], ["H", "2a", 0.2391, 0.7921, 0.758], ["H", "2a", 0.2312, 0.3185, 0.1863], ["H", "2a", 0.2282, 0.5622, 0.363], ["H", "2a", 0.3068, 0.2962, 0.763], ["H", "2a", 0.3403, 0.1083, 0.2566], ["H", "2a", 0.4645, 0.6422, 0.0458], ["H", "2a", 0.5126, 0.3691, 0.4624], ["H", "2a", 0.4519, 0.7371, 0.3361], ["N", "2a", 0.0755, 0.0709, 0.1252], ["Cl", "2a", 0.1874, 0.6562, 0.1285]], "relaxed_in": "r²SCAN+rVV10", "starting_structure": "a measured one from the Crystallography Open Database"}, "ground_state": {"method": "r²SCAN+rVV10", "program": "dft", "energy_above_hull_meV_per_atom": 197, "magnetic_order": "none"}, "notes_on_the_results": {"notes": ["The DFT code warned that the density is so flat near the carbons of a short C–C bond that a maximum could easily appear or vanish there, and that even a small error or strain could then change such an atom's charge by over 1 e.", "The basins leave out 6% of the cell, where the density is under 0.001 electrons per bohr³.", "The remaining notes are on the crystal's structure and ground state.", "Its volume ends 6% smaller than in the measured structure from which it began. The calculation leaves out thermal and zero-point expansion."]}, "run_times": {"this_property": ["r²SCAN+rVV10 all-electron LAPW single point with Bader charges (60 atoms, 72 k-points): 7.1 min on 16 vCPUs (Intel Xeon)."]}}